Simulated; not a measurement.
{"formula": "PdCu3Ga3", "space_group": "P6_3/m", "property": "Bader charges", "method": {"name": "r²SCAN, with Bader's analysis of the density", "program": "our DFT code", "known_error": "In our tests on over 100 crystals, our DFT code's and VASP's mean charges of an element differed by 0.01 e in the median, and by about 0.3 e at most, in perchlorates, where our DFT code's match a calculation with all the electrons."}, "notes": ["A Bader charge is not an oxidation state: in a salt it's usually smaller, and in an alloy it also counts how the atoms share the space.", "Our own script averages the atoms' charges, and gives any maximum of the density on a bond between two like atoms of a non-metal or metalloid to those atoms.", "Electrons between the atoms, as in an electride, count as an atom's unless the density has a maximum there."], "structure": {"cell": {"a": 7.229, "c": 4.166}, "sites": [["Pd", "2c", "1/3", "2/3", 0.25], ["Cu", "6h", 0.0456, 0.2251, 0.25], ["Ga", "6h", 0.4444, 0.3597, 0.25]], "relaxed_in": "r²SCAN", "starting_structure": "a calculated one from the Alexandria database"}, "values": {"mean_charges_e": {"Pd": -0.67, "Cu": -0.05, "Ga": 0.28}, "mean_basin_volumes_Å3": {"Pd": 17.5, "Cu": 12.0, "Ga": 13.6}}, "ground_state": {"method": "r²SCAN", "program": "our DFT code", "energy_above_hull_meV_per_atom": 61, "magnetic_order": "none"}, "run_times": {"this_property": ["Our DFT code, r²SCAN single point with Bader charges (14 atoms, 588 k-points): 17 s on 16 vCPUs (Intel Xeon)."]}}